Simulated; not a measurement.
{"formula": "Li4FeCrO6", "space_group": "P1", "property": "band gap", "method": {"name": "HSE06, without phonons or spin–orbit coupling", "program": "dft", "known_error": "In our tests on 44 magnetic insulators of 3d metals, HSE06 missed the measured gap, mostly an edge of absorption, by 0.7 eV on average, and was usually too wide."}, "notes": ["Whether the gap is direct is judged in the zone of the magnetic cell, which is twice as large as the crystal's primitive cell and folds its bands.", "The remaining notes are on the crystal's structure and ground state.", "r²SCAN+U can choose the wrong magnetic order, or give one to a crystal that really has none.", "With a U, an order of the d orbitals can distort a crystal far more than it really does."], "structure": {"cell": {"a": 4.913, "b": 4.956, "c": 5.013, "alpha": 71.01, "beta": 79.56, "gamma": 61.85}, "sites": [["Li", "1a", 0, 0, 0], ["Li", "1a", 0.002, 0.5042, 0.5076], ["Li", "1a", 0.3189, 0.337, 0.0123], ["Li", "1a", 0.6732, 0.66, 0.0052], ["Fe", "1a", 0.3323, 0.8358, 0.5053], ["Cr", "1a", 0.6726, 0.1802, 0.5076], ["O", "1a", 0.0068, 0.776, 0.7315], ["O", "1a", 0.3565, 0.5739, 0.2873], ["O", "1a", 0.3582, 0.0614, 0.7299], ["O", "1a", 0.637, 0.929, 0.2852], ["O", "1a", 0.6576, 0.3947, 0.7433], ["O", "1a", 0.9808, 0.2323, 0.2659]], "relaxed_in": "r²SCAN+U (U = 2.5 eV on Fe and 1 eV on Cr)", "starting_structure": "a calculated one from the Open Quantum Materials Database"}, "values": {"band_gap_eV": 2.27, "gap_type": "indirect", "least_direct_gap_eV": 2.35, "sizes_of_the_largest_moments_within_atomic_spheres_μB": {"Fe": 3.29, "Cr": 1.62, "O": 0.14}}, "ground_state": {"method": "r²SCAN+U", "program": "dft", "energy_above_hull_meV_per_atom": 50, "band_gap_eV": 0.99, "magnetic_order": "antiferromagnetic"}, "notes_on_the_results": {"notes": ["The remaining notes are on the crystal's structure and ground state.", "The crystal's relaxation began in space group C2 with 12 atoms in the primitive cell, and didn't keep that symmetry."]}, "run_times": {"this_property": ["HSE06 single point with band energies (24 atoms, 40 k-points, bands at 6 k-points, spin-polarised): 92 s on 16 vCPUs (Intel Xeon)."]}}